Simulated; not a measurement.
{"material": "amorphous Hf₅₅Si₄₅ oxide", "nominal_atomic_percent": {"Hf": 18.33, "O": 66.67, "Si": 15.0}, "how_its_cells_were_made": "The learned potential PET-MAD-S 1.6 cooled 6 melts of about 100 atoms (starting temperature 4100 to 4500 K) at 90 to 99 K/ps, with its pressure corrected to DFT's, to 45% of their starting temperature, and then to 300 K in a few ps. VASP, in r²SCAN+rVV10 without spin, then relaxed each glass's atoms and volume at 0 K. Springs kept the hot anions from pairing. So fast a quench leaves more disorder than a real glass has, and the composition may really crystallise or unmix.", "cell": "Number 5 of 6. One cell's values scatter about the glass's.", "atoms_in_the_cell": {"Hf": 18, "O": 66, "Si": 15}, "structure": {"method": "A learned potential's quench, last relaxed in r²SCAN+rVV10 by our DFT code.", "cubic_cell_side_angstrom": 11.06, "positions_angstrom": {"Hf": [[1.84, 0.61, 5.09], [5.6, 10.71, 5.18], [6.91, 10.0, 10.98], [3.61, 5.37, 4.04], [1.06, 7.23, 3.19], [10.54, 9.92, 4.24], [0.43, 4.34, 4.3], [3.06, 8.69, 5.33], [6.82, 6.58, 8.52], [8.29, 0.87, 8.15], [8.67, 4.22, 9.73], [1.47, 4.06, 10.51], [1.05, 6.26, 7.07], [10.8, 10.2, 9.78], [8.93, 4.24, 2.49], [0.09, 1.38, 1.87], [9.31, 6.81, 4.48], [0.17, 2.38, 8.02]], "O": [[4.85, 6.18, 8.22], [8.08, 6.2, 2.81], [1.68, 1.8, 6.8], [7.21, 3.4, 5.85], [3.8, 0.74, 8.07], [3.69, 10.62, 4.62], [10.78, 0.13, 0.41], [1.53, 10.79, 9.08], [5.43, 1.61, 4.8], [10.53, 7.34, 7.59], [2.17, 2.67, 9.12], [5.14, 6.04, 5.09], [0.51, 8.37, 10.03], [5.87, 5.73, 1.46], [9.46, 2.66, 6.95], [7.5, 7.08, 5.24], [5.24, 8.64, 5.54], [1.11, 2.77, 0.85], [10.41, 5.57, 3.03], [3.62, 7.35, 10.23], [4.92, 2.67, 9.21], [3.86, 4.75, 10.3], [1.92, 2.73, 4.65], [0.71, 4.04, 6.71], [7.1, 11.0, 9.35], [1.77, 5.24, 3.09], [9.37, 4.69, 5.17], [2.16, 5.59, 8.69], [8.36, 6.46, 9.97], [6.55, 4.77, 9.75], [4.39, 4.03, 2.85], [5.56, 3.26, 0.61], [6.95, 10.32, 3.83], [4.93, 9.68, 0.06], [10.78, 3.86, 9.4], [10.17, 1.02, 8.94], [5.96, 7.72, 3.2], [9.54, 8.71, 5.63], [7.92, 7.92, 7.61], [7.41, 7.9, 0.98], [1.06, 5.85, 0.05], [2.37, 10.2, 6.64], [7.21, 0.75, 6.32], [1.07, 0.37, 3.2], [7.98, 2.52, 9.17], [8.31, 4.99, 7.69], [7.88, 1.66, 3.86], [8.83, 9.17, 10.51], [1.39, 7.99, 1.44], [9.47, 11.05, 2.91], [0.29, 6.36, 5.13], [9.58, 9.91, 8.02], [10.05, 7.16, 0.72], [3.64, 3.23, 7.02], [3.84, 9.35, 8.66], [0.01, 0.15, 5.62], [2.51, 4.93, 5.62], [3.07, 7.31, 3.82], [10.21, 8.13, 3.27], [7.03, 3.75, 2.76], [1.31, 9.03, 4.36], [2.45, 7.52, 6.75], [6.1, 8.15, 9.6], [10.41, 2.95, 3.11], [7.33, 0.2, 1.42], [9.0, 4.0, 0.6]], "Si": [[6.0, 7.35, 4.81], [3.61, 6.05, 9.25], [2.23, 3.36, 6.19], [5.28, 3.87, 10.21], [0.56, 7.37, 0.21], [5.71, 4.14, 1.96], [2.81, 10.5, 8.18], [6.79, 6.88, 2.12], [4.56, 8.65, 9.93], [8.61, 3.98, 6.45], [8.74, 7.64, 11.03], [9.39, 8.48, 7.27], [7.87, 0.29, 2.94], [6.95, 1.99, 5.16], [3.6, 2.31, 8.36]]}}, "density": {"method": "The volume that VASP's r²SCAN+rVV10 gave after the learned potential's quench.", "known_error": "It was 4% from the measured density (root mean square) in 45 oxide glasses and dense films.", "g_per_cm3": 5.76}, "thermal_conductivity": {"method": "Calculated by the harmonic theory of Allen and Feldman, in r²SCAN+rVV10 without spin, by our plane-wave PAW DFT code. That relaxed the cell's atoms again at its volume, to 0.003 eV/Å, and found its force constants by perturbation theory, at 500 eV and Γ. They were interpolated to 4×4×4 wavevectors, with the long-ranged forces of the Born charges. A mode's diffusivity sums its couplings to the others by the heat flux, and we gave that sum's delta function a Gaussian's standard deviation of 1.3 meV, which is four spacings of the lower half of the modes. The modes have Bose–Einstein statistics, and the structure is frozen at every temperature. Anharmonicity, the long free paths of sound waves, any electrons' heat and a film's interfaces are left out.", "known_error": "It usually reads low, and it failed its check on films. For about 55 bulk oxide glasses at room temperature, it gave a median 0.8 of the measured value, and 0.65 to 1.1 for eight in ten. About a quarter of those were measured as diffusivities, which we multiplied by our own heat capacities. For 19 oxide and nitride films the median was 0.8 too, but that range was 0.5 to 1.6, and it predicted the changes between one laboratory's films no better than assuming none. In–Zn and In–Ga–Zn oxides read 0.45 to 0.75, and no oxide of Hf or Zr could be checked. Other temperatures are nearly unchecked, and the cold values can be much lower still, as Si₃N₄'s was at 100 K.", "at_300_k_w_per_m_k": 0.554, "along_x_y_and_z_at_300_k_w_per_m_k": [0.539, 0.589, 0.535], "by_temperature_w_per_m_k": {"100 K": 0.286, "150 K": 0.385, "200 K": 0.458, "250 K": 0.513, "300 K": 0.554, "400 K": 0.612, "500 K": 0.648, "600 K": 0.671}}, "dielectric_response": {"method": "Perturbation theory in r²SCAN+rVV10 by our DFT code, on a shifted 2×2×2 mesh, with the ions' part from the harmonic modes at Γ. One soft mode can dominate that part in a cell.", "known_error": "These weren't themselves checked against measurements. In 356 oxide cells both constants were a median 2% above those of a method in VASP, whose static constant erred by about 25% against measured oxides. That one was 1.6 to 1.8 times too high for five of nine films with much La or Zr, and only 0.4 to 0.6 of the four highest measured constants, those of Nb₂O₅, SrTa₂O₆, LaLuO₃ and a bismuth borate.", "electronic_dielectric_constant": 3.15, "static_dielectric_constant": 9.14, "mean_born_charges_e": {"Hf": 4.61, "O": -2.03, "Si": 3.42}}, "run_times": ["r²SCAN+rVV10 relaxation, perturbation theory with a field and Allen–Feldman sums in our DFT code (99 atoms): 1,153 s on 16 vCPUs (Intel Xeon)."]}